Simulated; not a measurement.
{"formula": "V4OF11", "space_group": "P1", "property": "refractive index and optical absorption", "method": {"name": "r²SCAN+U by independent particles, moved to HSE06's gap, without excitons, local fields, phonons or spin–orbit coupling", "program": "dft", "known_error": "We have no test on magnets, and in our tests on 54 other crystals with direct gaps over 1.2 eV, it missed the refractive index measured below the gap by 3% on average."}, "notes": ["The onsets share the error of HSE06's gap. In our tests on seven magnetic oxides of Ti or V, HSE06's gap was 0.9 to 2.2 eV wider than the measured one.", "The remaining notes are on the crystal's structure and ground state.", "In our tests on five chlorides and bromides, the gap in r²SCAN with a U was up to 1.5 eV too narrow. We have tested no fluoride, whose gap may be several eV too narrow.", "r²SCAN+U can choose the wrong magnetic order, or give one to a crystal that really has none."], "caution": "Some of these results are doubtful; see the notes after them.", "values": {"refractive_index_at_long_wavelengths": 1.75, "electronic_permittivity": 3.05, "refractive_index_at_589_nm": 1.84, "refractive_index_at_589_nm_by_polarisation": {"at 25° from a": 1.71, "at 26° from b": 1.74, "at 7° from c": 2.07}, "birefringence_at_long_wavelengths": 0.269, "birefringence_at_589_nm": 0.358, "abbe_number": 7.0, "onset_of_direct_absorption_at_1_per_μm_eV": 2.86, "onset_above_band_gap_eV": 0.07, "onset_of_direct_absorption_at_10_per_μm_eV": 3.02, "direct_absorption_at_589_nm_per_μm": 0, "efficiency_of_an_ideal_solar_cell_0.5_μm_thick_by_direct_absorption_percent": 6.2}, "structure": {"cell": {"a": 5.106, "b": 5.336, "c": 7.325, "alpha": 85.84, "beta": 89.45, "gamma": 89.97}, "sites": [["V", "1a", 0, 0, 0], ["V", "1a", 0.0016, 0.0005, 0.502], ["V", "1a", 0.5019, 0.5004, -0.0003], ["V", "1a", 0.5124, 0.5006, 0.4781], ["O", "1a", 0.589, 0.5004, 0.259], ["F", "1a", 0.1208, 0.0021, 0.7541], ["F", "1a", 0.19, 0.3098, 0.4484], ["F", "1a", 0.1886, 0.6907, 0.0507], ["F", "1a", 0.307, 0.8102, 0.4453], ["F", "1a", 0.3135, 0.195, 0.0575], ["F", "1a", 0.3997, 0.4986, 0.7393], ["F", "1a", 0.6859, 0.8058, 0.9397], ["F", "1a", 0.6967, 0.1936, 0.5599], ["F", "1a", 0.8086, 0.6924, 0.5577], ["F", "1a", 0.8103, 0.3082, 0.9456], ["F", "1a", 0.8816, 0.9976, 0.2482]], "relaxed_in": "r²SCAN+U (U = 1 eV on V)", "starting_structure": "a calculated one from the Materials Project"}, "ground_state": {"method": "r²SCAN+U", "program": "dft", "energy_above_hull_meV_per_atom": 2, "magnetic_order": "ferromagnetic"}, "notes_on_the_results": {"notes": ["Every transition is moved up by 1.48 eV, which makes the least direct gap 2.83 eV, as in HSE06. The band gap in HSE06 is 2.78 eV, and without phonons nothing is absorbed between the two.", "The transition across r²SCAN+U's least direct gap, at Γ, is forbidden or nearly so: its Kane energy 2|p|²/m is under 0.01 eV. No transition at that point up to 3.0 eV higher has a mean Kane energy of 1 eV.", "The polarisations' onsets lie close together: their spread, from where one reaches 1 per μm to where all do, is 0.07 eV.", "Up to 10 eV, the mean ε₂, smoothed, has peaks of 3.4 at 3.5 eV, 1.3 at 6.3 eV and 2.1 at 7.2 eV.", "Sunlight (AM1.5G) offers 3.2 mA/cm² above the band gap of 2.78 eV, of which a film 500 nm thick on a mirror, with no reflection at its front, absorbs 2.7. With only the radiative loss of a perfect absorber with that gap, a film's efficiency would be 6.2%. That is as uncertain as the absorption near the edge.", "The shift exceeds the gap that it corrects, so the strength of the absorption near the edge is uncertain. Where that absorption is strong, the index is uncertain too, even at long wavelengths. In a magnet one shift for all transitions is crude, and those within an ion's own shell, which colour many such crystals, are missing."]}, "run_times": {"this_property": ["HSE06 single point with band energies (16 atoms, 32 k-points, bands at 1 k-point, spin-polarised): 85 s on 16 vCPUs (AMD EPYC).", "r²SCAN+U single point with independent-particle optics, 2 runs (16 atoms, 200 k-points, spin-polarised): 2.9 min (1 k-point for the optics, 41 empty bands) and 20 min (65 empty bands) on 16 vCPUs (AMD EPYC).", "Together these used 6.4 vCPU-hours."]}}